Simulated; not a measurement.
{"material": "amorphous In₅₈Sn₂₈Mg₁₄ oxide", "family": "amorphous oxide semiconductors", "design": {"base": "In", "second": "Mg", "second_percent": 14, "third": "Sn", "third_percent": 28, "fourth": null, "fourth_percent": 0}, "nominal_atomic_percent": {"In": 22.57, "Mg": 5.45, "O": 61.09, "Sn": 10.89}, "method": "One cell of this glass, which learned potentials quenched from the melt and DFT then relaxed. One cell's values scatter about the glass's. Springs kept the hot anions from pairing. So fast a quench leaves more disorder than a real glass has, and the composition may really crystallise or unmix. VASP then calculated the cells in r²SCAN+rVV10 at one k-point, without spin. A cell counts as relaxed if no force is over 0.15 eV/Å. A learned potential proposes how the ions follow a strain or a field, and directions in which it slides are pinned. That can leave one cell's modulus a fifth too high. The moduli are Voigt's averages, an upper bound. Neighbours are counted within 1.32 times the cation's usual distance to its three nearest anions, and their means are over the cations. The mean bond length averages each kind of bond's median. The formation energy is from the elements' crystals and molecules, whose runs had their own cutoff and k-meshes, with no correction. The electrons' responses are plain r²SCAN's. ε∞ is from our DFT code, by perturbation theory on a 3×3×3 mesh, with the cells as VASP had relaxed them. The ions' part of κ is VASP's, with Born charges from a finite field at one k-point. The spectrum is VASP's, of independent electrons on a 3×3×3 mesh, with the empty bands raised by HSE06's shift. Tauc's line is fitted where α is 30,000 to 200,000 per cm, and no gap is given where it ends well below the cells' lowest transitions. The index is at 633 nm, from our DFT code's ε∞, with that spectrum's dispersion.", "check_against_measurements": {"summary": "Against measurements on dense films and bulk glasses of oxides and oxynitrides, this method's mean error, and its root-mean-square error in a change, were: density 1% low and 5% (45 cases); Young's modulus 18% low and 21% (29 cases); index 1% high and 3% (34 cases); dielectric constant κ 3% low and 37% (76 cases); Tauc gap 13% low and 23% (31 cases, and 1 with no value). Over amorphous materials of all sorts, they were 1% high and 2% for 50 bond lengths, and 1% high and 13% for 53 coordination numbers. No formation energy or thermal conductivity was compared. Those cases had ε∞ from VASP's finite field at one k-point, so the index and κ with our DFT code's ε∞ haven't been compared with measurements.", "properties": {"density": {"bar": "met", "least_change_taken_as_resolved": "12%"}, "Young's modulus": {"bar": "missed, with an error in a change of 21% (23% among films), against a bar of 11% and 64% for predicting no change", "least_change_taken_as_resolved": "26%"}, "refractive index": {"bar": "missed, with an error in a change of 4.1% among films, against a bar of 3.5% and 19% for predicting no change", "least_change_taken_as_resolved": "7%"}, "dielectric constant κ": {"bar": "missed, with an error in a change of 37% (45% among films), against a bar of 15% and 90% for predicting no change", "least_change_taken_as_resolved": "57%"}, "mean bond length": {"bar": "missed, with an error in a change of 2.7% among films, against a bar of 2% and 22% for predicting no change", "least_change_taken_as_resolved": "4%"}, "mean coordination number": {"bar": "missed, with an error in a change of 13% (15% among films), against a bar of 10% and 69% for predicting no change", "least_change_taken_as_resolved": "17%"}}}, "atoms_in_the_cell": {"In": 22, "Mg": 6, "O": 61, "Sn": 11}, "density_g_per_cm3": 6.4, "youngs_modulus_gpa": 102.11, "mean_coordination": 5.667, "mean_bond_length_angstrom": 2.116, "formation_energy_ev_per_atom": -1.897, "static_dielectric_constant": 17.913, "refractive_index": 2.138, "bulk_modulus_gpa": 117.008, "shear_modulus_gpa": 37.692, "electronic_dielectric_constant": 4.3, "hse06_gap_between_levels_at_gamma_ev": 2.177, "failures": [], "structure_from_the_learned_potential": {"cubic_cell_side_angstrom": 10.882, "positions_angstrom": {"In": [[3.264, 6.874, 5.228], [9.62, 0.509, 0.743], [4.724, 8.114, 0.454], [8.203, 5.721, 4.059], [7.023, 9.871, 9.598], [9.778, 8.943, 3.411], [9.345, 1.965, 4.178], [4.612, 5.611, 2.229], [7.925, 7.79, 1.154], [6.322, 0.734, 5.88], [2.895, 9.515, 9.026], [5.574, 2.252, 0.555], [7.609, 2.211, 8.809], [6.708, 0.018, 2.404], [7.965, 5.854, 9.366], [2.774, 0.65, 0.848], [3.466, 10.168, 5.837], [0.959, 0.537, 3.992], [0.973, 8.393, 6.939], [10.11, 4.87, 6.908], [1.09, 4.621, 4.287], [9.915, 0.394, 7.627]], "Mg": [[10.154, 8.355, 9.952], [1.524, 1.78, 6.699], [6.636, 3.078, 3.712], [3.762, 1.634, 3.543], [4.969, 4.931, 9.744], [10.781, 6.567, 1.79]], "O": [[5.091, 2.457, 4.844], [0.674, 8.129, 2.639], [9.989, 5.134, 4.935], [1.441, 4.068, 10.703], [9.982, 0.17, 3.035], [9.834, 3.127, 0.469], [6.017, 0.93, 9.67], [2.764, 6.808, 1.051], [9.059, 3.883, 8.54], [5.349, 6.156, 0.352], [3.545, 8.388, 7.196], [3.03, 9.394, 0.523], [5.866, 2.923, 7.733], [1.74, 10.336, 7.249], [8.487, 3.713, 3.079], [3.209, 5.702, 9.075], [7.722, 1.543, 1.271], [0.605, 5.002, 8.534], [9.564, 9.313, 0.799], [4.733, 0.345, 7.191], [7.801, 7.514, 5.186], [2.413, 10.661, 2.752], [8.77, 0.484, 9.579], [4.273, 3.116, 10.127], [8.074, 7.956, 9.885], [6.457, 9.369, 0.762], [0.672, 4.933, 2.329], [7.623, 9.229, 3.132], [0.706, 1.284, 0.634], [0.303, 1.889, 8.35], [5.409, 10.074, 4.685], [8.017, 1.145, 7.009], [4.888, 0.895, 1.987], [6.985, 3.625, 10.277], [2.808, 2.497, 2.027], [6.093, 5.952, 8.348], [2.615, 1.099, 5.101], [10.735, 6.647, 10.767], [6.985, 9.024, 7.483], [5.952, 3.793, 2.013], [3.037, 2.816, 7.556], [9.154, 7.048, 2.701], [1.513, 6.403, 6.355], [6.459, 6.489, 3.031], [9.122, 6.527, 7.693], [7.031, 4.353, 5.229], [3.981, 5.236, 6.496], [4.472, 8.071, 2.709], [5.004, 8.781, 9.334], [9.976, 9.217, 8.062], [3.196, 5.351, 3.793], [1.092, 3.751, 6.17], [7.39, 1.27, 4.112], [3.095, 0.578, 9.67], [2.486, 8.704, 4.627], [8.27, 5.696, 0.545], [5.272, 7.267, 5.626], [1.371, 8.061, 9.138], [10.607, 1.096, 5.701], [0.395, 2.578, 3.49], [10.239, 8.77, 5.504]], "Sn": [[6.15, 8.208, 4.103], [5.39, 7.691, 7.633], [2.525, 8.65, 2.462], [0.962, 3.122, 1.565], [5.377, 3.958, 6.154], [10.803, 3.356, 9.58], [2.338, 4.728, 7.506], [1.7, 6.241, 10.277], [8.721, 8.234, 6.764], [4.347, 1.751, 8.633], [8.01, 3.813, 1.137]]}}, "structure_relaxed_by_dft": {"cubic_cell_side_angstrom": 10.873, "positions_angstrom": {"In": [[3.254, 6.864, 5.206], [9.621, 0.501, 0.75], [4.707, 8.105, 0.455], [8.204, 5.721, 4.049], [7.021, 9.863, 9.599], [9.764, 8.943, 3.392], [9.336, 1.967, 4.177], [4.618, 5.584, 2.22], [7.893, 7.758, 1.15], [6.331, 0.706, 5.888], [2.886, 9.512, 9.022], [5.566, 2.249, 0.556], [7.618, 2.196, 8.807], [6.702, 0.022, 2.41], [7.963, 5.838, 9.352], [2.777, 0.655, 0.852], [3.461, 10.167, 5.834], [0.956, 0.533, 4.005], [0.972, 8.386, 6.915], [10.104, 4.865, 6.897], [1.088, 4.611, 4.282], [9.936, 0.375, 7.621]], "Mg": [[10.138, 8.349, 9.942], [1.53, 1.781, 6.694], [6.635, 3.08, 3.722], [3.765, 1.666, 3.549], [4.967, 4.937, 9.736], [10.761, 6.556, 1.777]], "O": [[5.087, 2.476, 4.846], [0.671, 8.114, 2.631], [9.988, 5.132, 4.923], [1.445, 4.068, 10.693], [9.969, 0.175, 3.031], [9.832, 3.12, 0.469], [6.016, 0.925, 9.666], [2.773, 6.799, 1.037], [9.056, 3.873, 8.53], [5.373, 6.155, 0.352], [3.524, 8.389, 7.194], [3.013, 9.391, 0.522], [5.878, 2.908, 7.724], [1.709, 10.344, 7.244], [8.479, 3.703, 3.082], [3.216, 5.703, 9.055], [7.718, 1.54, 1.27], [0.607, 5.003, 8.524], [9.546, 9.294, 0.808], [4.724, 0.345, 7.187], [7.78, 7.503, 5.184], [2.395, 10.655, 2.748], [8.783, 0.478, 9.582], [4.268, 3.122, 10.12], [8.058, 7.943, 9.868], [6.444, 9.355, 0.772], [0.676, 4.936, 2.325], [7.613, 9.231, 3.15], [0.716, 1.279, 0.641], [0.313, 1.884, 8.35], [5.398, 10.062, 4.683], [8.022, 1.108, 7.019], [4.879, 0.896, 1.996], [6.981, 3.618, 10.265], [2.823, 2.515, 2.015], [6.086, 5.941, 8.325], [2.623, 1.108, 5.099], [10.717, 6.633, 10.746], [6.965, 9.033, 7.464], [5.953, 3.784, 2.016], [3.036, 2.817, 7.557], [9.145, 7.042, 2.694], [1.505, 6.393, 6.338], [6.453, 6.485, 3.017], [9.104, 6.517, 7.671], [7.045, 4.361, 5.238], [3.976, 5.234, 6.475], [4.456, 8.063, 2.717], [4.996, 8.767, 9.331], [9.957, 9.195, 8.059], [3.189, 5.336, 3.775], [1.093, 3.74, 6.163], [7.383, 1.272, 4.124], [3.096, 0.582, 9.664], [2.463, 8.704, 4.634], [8.277, 5.679, 0.542], [5.252, 7.277, 5.624], [1.364, 8.056, 9.125], [10.596, 1.106, 5.702], [0.402, 2.57, 3.479], [10.218, 8.775, 5.492]], "Sn": [[6.136, 8.201, 4.097], [5.376, 7.689, 7.628], [2.515, 8.653, 2.464], [0.967, 3.124, 1.563], [5.39, 3.966, 6.162], [10.803, 3.357, 9.569], [2.338, 4.724, 7.49], [1.7, 6.244, 10.255], [8.701, 8.229, 6.755], [4.348, 1.751, 8.626], [8.008, 3.801, 1.137]]}}, "run_times": ["r²SCAN response to a field in our DFT code, 4 runs (98 to 103 atoms): 26 to 33 s each on one H100."]}